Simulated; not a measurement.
{"formula": "CuPCl", "space_group": "R-3m", "property": "relaxed structure and formation energy", "method": {"name": "r²SCAN+rVV10", "program": "dft", "known_error": "On layered crystals in our tests, it missed measured formation enthalpies by 0.08 eV per atom and volumes by 1.9% on average. Its competing phases and elements may have used any of our builds. Put on one zero, their energies agreed within 0.13 meV per atom in nine of ten, but about one magnetic run in fifty ended in another state."}, "notes": ["The hull is built from a list of measured and predicted phases of these elements, in the same method. Most of those were relaxed by a learned potential and then loosely by DFT, which in a few left the potential's cell as it was.", "In our tests the cohesive energies of 22 transition metals missed by 0.4 eV per atom on average, and a compound carries its elements' errors in proportion.", "The formation energy is relative to fcc Cu, black P (measured enthalpies usually start from red P or else from white P, which lies higher) and Cl₂ molecules.", "r²SCAN binds monovalent Cu in halides too weakly against divalent Cu and the metal, by 0.3 to 0.5 eV for each Cu atom in our tests against measurement. So it makes the real CuCl, CuBr and CuI unstable, and halides with less Cu too stable.", "r²SCAN+rVV10 puts Cu's and Ag's filled d levels too high, so such a compound's gap is typically 1 to 2 eV too narrow, and can close."], "caution": "Some of these results are doubtful; see the notes after them.", "structure": {"cell": {"a": 3.449, "c": 32.422}, "sites": [["Cu", "6c", 0, 0, 0.0832], ["P", "6c", 0, 0, 0.1484], ["Cl", "6c", 0, 0, 0.3805]], "relaxed_in": "r²SCAN+rVV10", "before_relaxation": {"source": "a guess, made by putting other elements into another crystal's structure, and relaxing or resizing it with learned potentials", "space_group": "C2/m", "cell": {"a": 6.059, "b": 3.471, "c": 11.075, "beta": 96.89}, "sites": [["Cu", "4i", 0.1126, 0, 0.2561], ["P", "4i", 0.1553, 0, 0.4486], ["Cl", "4i", 0.4209, 0, 0.1524]]}}, "values": {"formation_energy_eV_per_atom": -0.499, "energy_above_hull_meV_per_atom": 0, "cohesive_energy_eV_per_atom": 3.5, "band_gap_eV": 0.21, "gap_is_direct": false, "least_direct_gap_eV": 0.79, "density_g_per_cm3": 3.88, "volume_Å3_per_atom": 18.55, "magnetic_order": "none", "dimensions_of_bonding": 2, "is_polar": false, "nearest_neighbours_Å": {"Cu–P": 2.11, "Cu–Cl": 2.31}, "neighbours": {"Cu": "1 P at 2.11 Å and 3 Cl at 2.31 Å [CuPCl₃ tetrahedron, angles 97 to 120°]", "P": "1 Cu at 2.11 Å and 3 P at 2.32 Å", "Cl": "3 Cu at 2.31 Å"}, "shortest_distances_of_other_pairs_Å": {"Cu–Cu": 3.45}, "lowest_mixture_of_other_formulas": [{"formula": "CuP2", "space_group": "P2_1/c", "share_of_atoms": 0.45, "formation_energy_eV_per_atom": -0.168, "structure_is_from": "the Materials Project"}, {"formula": "Cu3Cl4", "space_group": "I-42m", "share_of_atoms": 0.35, "formation_energy_eV_per_atom": -0.725, "structure_is_from": "OQMD"}, {"formula": "CuPCl4", "space_group": "P2_1/c", "share_of_atoms": 0.2, "formation_energy_eV_per_atom": -0.812, "structure_is_by_analogy": true}], "energy_above_that_mixture_meV_per_atom": -6}, "notes_on_the_results": {"notes": ["DFT reaches this structure both by itself and after a learned potential has taken the relaxation's first steps. No distortion of lower symmetry was looked for, except any that an order of spins or orbitals brings, so the crystal may be unstable against one.", "With a gap as narrow as this crystal's, r²SCAN+rVV10 can put the wrong valley lowest, as it does in Ge.", "The crystal's relaxation began in space group C2/m with 6 atoms in the primitive cell, and ended within 0.03 Å of the higher symmetry of space group R-3m.", "Through its 1 P and 3 Cl, Cu shares corners with 6 Cu (Cu–Cl–Cu 97°).", "The strongest bonds, judged by their lengths, form layers, and the shortest contact between those is Cl–Cl at 3.65 Å.", "No other structure of this formula was found to lie lower.", "No lower state came from starting with parallel or opposed spins.", "The band gap is indirect, from a point near k = (0.07, 0.07, 1.5) to the zone-boundary point k = (0.5, 0, 0.5). The least direct gap lies at a point near k = (0, 0.26, 1.01). Here k is in the reciprocal axes of the conventional cell."]}, "run_times": {"relaxation_and_ground_state": ["The learned potential PET-MAD, first guess at the structure, which DFT may not use (6 atoms): 12 s on 4 vCPUs (AMD EPYC).", "r²SCAN+rVV10 single point, 7 runs (6 atoms): from 4 s (98 k-points, light settings) to 25 s (480 k-points) on 4 vCPUs (Intel Xeon), summing to 1.7 min.", "r²SCAN+rVV10 relaxation, 3 runs (6 atoms): from 7 s (189 k-points, 4 steps) to 17 s (363 k-points, 8 steps) on 16 vCPUs (Intel Xeon), summing to 34 s.", "r²SCAN+rVV10 relaxation, 2 runs (6 atoms): 8 s (80 k-points, 5 steps) and 24 s (128 k-points, 6 steps) on 4 vCPUs (Intel Xeon).", "r²SCAN+rVV10 single point with band energies (6 atoms, 225 k-points, bands at 284 k-points): 5 s on 16 vCPUs (AMD EPYC).", "r²SCAN+rVV10 single point with band energies, 2 runs (6 atoms, 225 k-points): 13 s (bands at 26 k-points) and 15 s (bands at 61 k-points) on 4 vCPUs (Intel Xeon).", "Together these used 22 vCPU-minutes."]}}